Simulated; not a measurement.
{"material": "amorphous Al₅₁Si₂₉Ca₂₀ oxide", "nominal_atomic_percent": {"Al": 20.04, "Ca": 7.86, "O": 60.71, "Si": 11.39}, "how_its_cells_were_made": "The learned potential PET-MAD-S 1.6 cooled 6 melts of about 100 atoms (starting temperature 3600 to 4200 K) at 79 to 92 K/ps, with its pressure corrected to DFT's, to 45% of their starting temperature, and then to 300 K in a few ps. VASP, in r²SCAN+rVV10 without spin, then relaxed each glass's atoms and volume at 0 K. Springs kept the hot anions from pairing. So fast a quench leaves more disorder than a real glass has, and the composition may really crystallise or unmix.", "cell": "Number 2 of 6. One cell's values scatter about the glass's.", "atoms_in_the_cell": {"Al": 20, "Ca": 8, "O": 62, "Si": 12}, "structure": {"method": "A learned potential's quench, last relaxed in r²SCAN+rVV10 by our DFT code.", "cubic_cell_side_angstrom": 10.957, "positions_angstrom": {"Al": [[0.82, 3.55, 7.62], [0.7, 0.09, 0.99], [4.8, 8.6, 8.66], [2.0, 6.3, 7.22], [8.09, 7.01, 3.2], [9.57, 4.51, 3.46], [9.05, 1.98, 7.17], [3.32, 5.06, 1.81], [1.49, 6.03, 4.06], [0.02, 8.44, 2.88], [2.31, 4.5, 9.78], [10.14, 4.84, 5.95], [5.66, 0.23, 2.2], [8.35, 0.39, 4.26], [5.29, 6.54, 3.33], [1.32, 1.37, 5.74], [6.77, 4.28, 5.1], [4.81, 2.59, 0.22], [8.98, 8.38, 8.06], [6.2, 1.37, 6.18]], "Ca": [[8.31, 2.0, 1.0], [3.43, 1.4, 8.52], [9.16, 8.64, 0.49], [9.45, 4.72, 9.08], [6.7, 9.01, 4.9], [4.22, 2.97, 3.68], [5.19, 5.18, 8.68], [5.73, 7.86, 0.61]], "O": [[5.9, 2.77, 5.25], [2.95, 5.37, 8.35], [0.51, 2.44, 4.59], [9.94, 7.54, 9.29], [2.39, 6.91, 5.49], [6.56, 7.66, 2.81], [7.38, 1.0, 9.79], [3.03, 1.15, 5.41], [10.19, 0.53, 10.86], [8.59, 4.1, 0.1], [0.68, 4.09, 9.26], [3.51, 3.28, 9.9], [8.0, 1.17, 5.94], [8.99, 9.84, 4.83], [8.6, 4.18, 4.9], [5.34, 10.85, 5.71], [4.31, 6.47, 1.89], [7.94, 6.94, 4.94], [10.33, 3.42, 2.4], [5.69, 1.74, 7.83], [0.11, 9.55, 1.6], [0.36, 8.59, 4.55], [1.11, 6.97, 2.43], [7.5, 7.79, 7.35], [6.06, 3.3, 10.0], [10.01, 0.98, 8.19], [6.15, 9.81, 8.63], [4.35, 0.6, 3.36], [2.61, 4.88, 3.42], [10.76, 5.47, 4.36], [10.15, 3.33, 6.94], [4.68, 10.0, 1.22], [7.89, 6.72, 0.28], [7.21, 9.72, 0.24], [0.36, 9.77, 9.31], [9.19, 5.88, 7.03], [6.07, 1.75, 1.41], [7.96, 2.95, 8.2], [5.83, 4.97, 3.83], [4.85, 7.49, 4.74], [3.24, 9.5, 4.87], [1.39, 7.63, 8.09], [1.67, 2.13, 7.29], [4.1, 3.56, 1.52], [2.06, 5.33, 0.49], [2.24, 0.02, 0.25], [10.37, 5.89, 0.67], [4.49, 0.97, 10.44], [9.36, 1.31, 3.21], [6.63, 5.31, 6.6], [6.95, 10.79, 3.37], [3.71, 9.54, 9.67], [0.88, 1.26, 2.23], [0.89, 5.06, 6.65], [8.45, 5.41, 2.46], [10.12, 8.86, 6.91], [0.3, 10.95, 5.74], [8.73, 9.88, 9.14], [9.38, 7.89, 2.58], [1.12, 7.65, 10.75], [5.28, 7.16, 9.48], [4.03, 8.22, 7.11]], "Si": [[6.72, 2.27, 8.98], [8.75, 5.51, 0.82], [3.61, 8.08, 5.57], [3.96, 0.0, 4.8], [7.78, 6.46, 6.48], [10.46, 9.57, 5.52], [0.53, 8.14, 9.29], [0.91, 6.46, 0.85], [3.76, 10.55, 10.94], [10.83, 2.06, 3.15], [10.14, 10.88, 9.35], [7.16, 10.33, 9.73]]}}, "density": {"method": "The volume that VASP's r²SCAN+rVV10 gave after the learned potential's quench.", "known_error": "It was 4% from the measured density (root mean square) in 45 oxide glasses and dense films.", "g_per_cm3": 2.76}, "thermal_conductivity": {"method": "Calculated by the harmonic theory of Allen and Feldman, in r²SCAN+rVV10 without spin, by our plane-wave PAW DFT code. That relaxed the cell's atoms again at its volume, to 0.003 eV/Å, and found its force constants by perturbation theory, at 500 eV and Γ. They were interpolated to 4×4×4 wavevectors, with the long-ranged forces of the Born charges. A mode's diffusivity sums its couplings to the others by the heat flux, and we gave that sum's delta function a Gaussian's standard deviation of 1.4 meV, which is four spacings of the lower half of the modes. The modes have Bose–Einstein statistics, and the structure is frozen at every temperature. Anharmonicity, the long free paths of sound waves, any electrons' heat and a film's interfaces are left out.", "known_error": "It usually reads low, and it failed its check on films. For about 55 bulk oxide glasses at room temperature, it gave a median 0.8 of the measured value, and 0.65 to 1.1 for eight in ten. About a quarter of those were measured as diffusivities, which we multiplied by our own heat capacities. For 19 oxide and nitride films the median was 0.8 too, but that range was 0.5 to 1.6, and it predicted the changes between one laboratory's films no better than assuming none. In–Zn and In–Ga–Zn oxides read 0.45 to 0.75, and no oxide of Hf or Zr could be checked. Other temperatures are nearly unchecked, and the cold values can be much lower still, as Si₃N₄'s was at 100 K.", "at_300_k_w_per_m_k": 0.997, "along_x_y_and_z_at_300_k_w_per_m_k": [0.995, 0.914, 1.08], "by_temperature_w_per_m_k": {"100 K": 0.479, "150 K": 0.685, "200 K": 0.827, "250 K": 0.926, "300 K": 0.997, "400 K": 1.09, "500 K": 1.14, "600 K": 1.18}}, "dielectric_response": {"method": "Perturbation theory in r²SCAN+rVV10 by our DFT code, on a shifted 2×2×2 mesh, with the ions' part from the harmonic modes at Γ. One soft mode can dominate that part in a cell.", "known_error": "These weren't themselves checked against measurements. In 356 oxide cells both constants were a median 2% above those of a method in VASP, whose static constant erred by about 25% against measured oxides. That one was 1.6 to 1.8 times too high for five of nine films with much La or Zr, and only 0.4 to 0.6 of the four highest measured constants, those of Nb₂O₅, SrTa₂O₆, LaLuO₃ and a bismuth borate.", "electronic_dielectric_constant": 2.6, "static_dielectric_constant": 8.0, "mean_born_charges_e": {"Al": 2.65, "Ca": 2.35, "O": -1.76, "Si": 3.09}}, "run_times": ["r²SCAN+rVV10 relaxation, perturbation theory with a field and Allen–Feldman sums in our DFT code (102 atoms): 431 s on 16 vCPUs (AMD EPYC)."]}